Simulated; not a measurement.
{"film": "amorphous In–Ga–Zn oxide (In:Ga:Zn = 4:1:1)", "defect": "two added H, from a split H₂", "method": "Plane-wave PAW DFT in VASP 6.6.1, with the potentials In_d, Ga_d_GW, Zn, O and H, at 450 eV, in a periodic amorphous cell of about 72 metal atoms, made self-consistent at the one k-point (¼, ¼, ¼). Each run begins with a rough one in PBEsol, which in a charged cell gives a BRMIX warning, as it starts from neutral atoms. Every run is a single point at a structure that r²SCAN relaxed in our DFT code, in a cell that a learned potential had quenched. A defect's structure is a minimum from a search about one site. It needn't be the lowest there, nor its charge the stable one. The cell has one defect for about 100 O, and a uniform background cancels any charge. Its O are matched to the perfect film's by the least movement, which also names any vacant site, and a distance from the defect is from the nearest of that site and its H. r²SCAN and LAK are meta-GGAs, and HSE06 is a screened hybrid. A quadrupole coupling, as NMR sees it, is C_Q = eQV_zz/h, where V_zz is the largest principal value in size of the electric field gradient at the nucleus, with the atoms at rest and no spin. η is that tensor's asymmetry, from 0 to 1, and near 1 the sign of C_Q means little. Q is 2.85783 for ²H, −25.58 for ¹⁷O, 772 for ¹¹⁵In, 107 for ⁷¹Ga and 122 for ⁶⁷Zn, in mb (Pyykkö, Mol. Phys. 116, 1328, 2018), the last good to 8%. The cores are frozen, so their polarisation is left out. The atoms described are any H, any hydroxyl's O, the nearest metal to any H on metal and, where electrons are trapped, the nearby metal or pair of metals whose spheres gain most s electrons in r²SCAN. Beside an H, those must also match the metals that hold the electrons in our DFT code. If that leaves no O or no metal, the most changed one is added, which is that within 4 Å whose 1s level the defect moves most, up or down. In, Ga and Zn count as bonded to O within 2.65, 2.35 and 2.5 Å, and to H within 2.45, 2.2 and 2.25, and H to O within 1.3.", "film's_making": "The film is modelled by 7 cubic, periodic and stoichiometric cells of 174 atoms, with no surface and no hydrogen of their own. A learned potential cooled each from a melt, at 10 K/ps from 1,900 to 700 K, at no pressure. 1 more of this film's cells was dropped for beginning to crystallise. r²SCAN relaxed the cells to zero pressure, though a cube keeps a shear stress of about 1 GPa, and aged them: it put a vacancy (neutral, and +2) or a proton at each O, or a hydride beside each metal atom, relaxed, undid that and relaxed again, and kept any form that was over 0.04 eV lower with no O–O or metal–metal bond. A wider search can still find lower ones. A sputtered or ALD film isn't made so, and its structure may differ.", "known_errors": "Against PySCF's r²SCAN with all electrons in 11 small molecules, the gradients at In, Ga and Zn were on average 10 to 12% too small with the usual potentials, and 2 to 4% with semicore ones, which free the next s and p shells. With either they were about 4% too small at O, and 3% too large at H. In four cells of amorphous InGaZnO₄, semicore potentials raised In's by 10%, Ga's by 9% and Zn's by 4%. No value here is corrected for that. In five defects' cells with the usual potentials, a cutoff of 600 eV or four k-points moved an element's in r²SCAN by under 1% on average. No larger cell was tried, and no second code has repeated a film.", "lab_check": "Against seven measured couplings of Zn, Ga and O in crystalline oxides and hydroxides, r²SCAN's median miss was 20%, which misses our bar of 15%, LAK's 20% and HSE06's 18%. r²SCAN's were 20 to 26% too small at three Ga, 43% at the one Zn, and up to 17% too large at three O. With semicore potentials, which we tried afterwards, its median miss was 18%. We found none at In or H, or in a film.", "series": "Quadrupole couplings: split H₂ molecules in amorphous In–Ga–Zn oxide (In:Ga:Zn = 4:1:1)", "cell": {"name": "cell 4, site 170", "atoms_with_no_defect": "In48 Ga12 Zn12 O102", "side_Å": 13.05, "film's_density_g/cm³": 6.37}, "charge": "0", "hydrogen_is": "one H on metal and a hydroxyl", "atoms_within_4_Å_of_the_defect_or_described_below,_by_their_numbers_in_this_cell,_xyz_in_Å": "H 174: 0.00 0.00 0.00; H 175: 1.45 -0.58 0.42; O 170: -0.70 0.41 -0.56; In 28: 1.97 -2.25 0.07; O 79: -0.65 0.43 2.25; In 38: 0.29 2.42 -0.86; In 32: -1.25 -1.32 -1.86; In 29: -2.33 0.69 0.96; O 169: 2.23 1.71 -0.58; In 16: 1.35 -0.39 3.08; O 129: -0.11 -2.63 -0.60; O 104: 1.91 -2.39 2.39; O 127: 4.14 -1.04 -0.03; O 91: 2.58 1.15 2.26; In 46: 3.93 0.94 0.63; O 81: -2.69 -1.36 1.42; O 86: 2.77 -2.42 -2.04; O 163: 0.16 3.23 1.21; Zn 65: 0.10 2.17 2.82; In 18: 4.01 -0.56 -2.17; O 120: 0.34 1.90 -3.22; In 20: -2.08 -3.15 0.47; O 109: 3.46 -3.82 0.15; O 108: -2.28 -0.02 -3.15; O 83: -3.77 0.87 -0.60; O 139: -1.46 3.27 -1.59; O 144: -0.16 -1.66 -3.62; In 45: -1.94 -1.01 3.34", "nuclei": [{"nucleus": "²H of atom 174", "is": "a hydroxyl's H", "neighbours_(and_how_many_O_each_metal_has)": "nearest O at 0.987 and 2.39 Å; its O has In at 2.23 Å (5 O), In at 2.24 Å (6 O), In at 2.27 Å (6 O); H at 1.62 Å", "C_Q_MHz": {"r²SCAN": 0.239, "LAK": 0.237, "HSE06": 0.242}, "η": {"r²SCAN": 0.05, "LAK": 0.05, "HSE06": 0.05}}, {"nucleus": "²H of atom 175", "is": "an H on metal", "neighbours_(and_how_many_O_each_metal_has)": "In at 1.78 Å (5 O); nearest O at 2.56 and 2.62 Å; H at 1.62 Å", "C_Q_MHz": {"r²SCAN": 0.049, "LAK": 0.051, "HSE06": 0.05}, "η": {"r²SCAN": 0.2, "LAK": 0.19, "HSE06": 0.2}}, {"nucleus": "¹⁷O of atom 170", "is": "a hydroxyl's O", "neighbours_(and_how_many_O_each_metal_has)": "In at 2.23 Å (5 O), In at 2.24 Å (6 O), In at 2.27 Å (6 O); H at 0.987 Å", "from_the_defect_Å": 0.99, "in_the_perfect_film": "In at 2.05 Å (5 O), In at 2.06 Å (5 O), In at 2.07 Å (6 O)", "moved_from_there_Å": 0.16, "in_the_perfect_film_in_r²SCAN": {"C_Q_MHz": 6.04, "η": 0.33}, "C_Q_MHz": {"r²SCAN": -4.67, "LAK": -4.92, "HSE06": -4.64}, "η": {"r²SCAN": 0.59, "LAK": 0.53, "HSE06": 0.62}}, {"nucleus": "¹¹⁵In of atom 28", "is": "the nearest metal to an H on metal", "neighbours": "O at 2.16, 2.22, 2.27, 2.32 and 2.49 Å; H at 1.78 Å; nearest metal Zn at 3.15 Å", "from_the_defect_Å": 1.78, "in_the_perfect_film": "O at 2.10, 2.14, 2.20, 2.24 and 2.24 Å; nearest metal Zn at 3.20 Å", "moved_from_there_Å": 0.24, "in_the_perfect_film_in_r²SCAN": {"C_Q_MHz": 245, "η": 0.67}, "C_Q_MHz": {"r²SCAN": -352, "LAK": -350, "HSE06": -371}, "η": {"r²SCAN": 0.35, "LAK": 0.34, "HSE06": 0.35}}], "other_atoms_within_4_Å": {"columns": "the atom (and its neighbours), its distance from the defect in Å, C_Q in MHz in the perfect film in r²SCAN, the same here in r²SCAN, LAK and HSE06, and η here in r²SCAN", "rows": ["O 79 (In3Zn) 2.39 4.50 4.08 3.90 4.24 0.65", "In 38 (6 O) 2.59 247 -285 -285 -300 0.19", "In 32 (5 O) 2.60 54 238 237 251 0.43", "In 29 (6 O, was 5 O) 2.62 108 -159 -159 -168 0.89", "O 169 (In2Ga, was In3Ga) 2.62 3.04 3.77 3.45 4.03 0.29", "In 16 (6 O) 2.67 -143 -165 -163 -175 0.71", "O 129 (In3Zn) 2.70 -4.23 -3.31 -3.17 -3.48 0.46", "O 104 (In4) 2.71 2.77 1.73 1.57 1.84 0.50", "O 127 (In4) 2.76 -2.51 -3.61 -3.41 -3.80 0.98", "O 91 (In3, was In3Zn) 2.77 4.49 4.95 4.61 5.26 0.41", "In 46 (6 O) 2.92 -99 -182 -181 -192 0.51", "O 81 (In3, was In4) 3.34 -2.18 2.51 2.23 2.78 0.73", "O 86 (In2GaZn) 3.35 1.95 1.79 1.75 1.79 0.32", "O 163 (In3Zn) 3.45 -2.91 -3.51 -3.34 -3.73 0.88", "Zn 65 (4 O, was 5 O) 3.56 39.4 51.3 52.2 51.4 0.39", "In 18 (5 O, was 6 O) 3.64 -186 -132 -129 -139 0.54", "O 120 (In3Zn) 3.75 1.92 1.76 1.56 1.93 0.22", "In 20 (6 O) 3.81 -163 -114 -113 -119 0.43", "O 109 (In2Zn2) 3.82 2.04 1.75 1.68 1.83 0.51", "O 108 (In4) 3.89 -2.13 -1.30 -1.19 -1.42 0.91", "O 83 (In4) 3.92 2.50 2.72 2.52 2.88 0.25", "O 139 (In4) 3.92 2.51 2.58 2.42 2.69 0.51", "O 144 (In2Ga2) 3.98 3.07 2.90 2.74 3.05 0.61", "In 45 (5 O) 3.99 182 -195 -194 -206 0.91"]}, "run_times": ["r²SCAN ground state, with core levels and field gradients, in VASP, 2 runs (174 to 176 atoms): 559 to 749 s each on 16 vCPUs (AMD EPYC, Intel Xeon).", "LAK ground state, with core levels and field gradients, in VASP (176 atoms): 775 s on 16 vCPUs (Intel Xeon).", "HSE06 ground state, with core levels and field gradients, in VASP (176 atoms): 3,065 s on 16 vCPUs (AMD EPYC)."]}